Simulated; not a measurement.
{"material": "amorphous Sb₂₆Ge₈S₆₆", "family": "infrared chalcogenide glasses", "design": {"base": "S", "second": "Ge", "second_percent": 8, "third": "Sb", "third_percent": 26, "fourth": null, "fourth_percent": 0}, "nominal_atomic_percent": {"Ge": 8.0, "S": 66.0, "Sb": 26.0}, "method": "One cell of this glass, which learned potentials quenched from the melt and DFT then relaxed. One cell's values scatter about the glass's. The melts were cooled under a load, which was chosen to bring six trial glasses near their measured densities. So fast a quench leaves more disorder than a real glass has, and the composition may really crystallise or unmix. The cells were relaxed in r²SCAN+rVV10 at one k-point, without spin, first by VASP and then more tightly by our DFT code, which moved this cell's atoms by up to 0.05 Å. The density, the neighbours, the spectrum and HSE06's levels are our DFT code's, of the cells as it left them. The moduli, the formation energy and any dielectric constant are VASP's, of the cells as VASP had left them. A cell counts as relaxed if no force is over 0.15 eV/Å. A learned potential proposes how the ions follow a strain or a field, and directions in which it slides are pinned. That can leave one cell's modulus a fifth too high. The moduli are Voigt's averages, an upper bound. Neighbours are counted within 0.4 Å of the sum of their covalent radii but not across four-membered rings, and their means are over the atoms. The mean bond length averages each kind of bond's median. The formation energy is from the elements' crystals and molecules, whose runs had their own cutoff and k-meshes, with no correction. The electrons' responses are plain r²SCAN's. The spectrum is our DFT code's, of independent electrons on a 2×2×2 mesh, with the empty bands raised by HSE06's shift. Tauc's line is fitted where α is 100,000 to 400,000 per cm. The index is at 1550 nm, from that spectrum alone. The index leaves out the defects' absorption, below the Tauc gap or under 0.25 eV in r²SCAN. From that cut up to the foot of the range of Tauc's fit, or to 0.2 eV above the cut if that is higher, ε₂ is capped by a curve of Tauc's form, (1 − cut/E)², which is scaled to meet the spectrum there, so that ε₂ falls to zero with no step. That shape is a choice. The cut, and the share of ε₂ that the cap keeps, are the whole glass's. A nearly gapless cell's index can be a fifth from the others'. In plain r²SCAN this cell's gap is 0.25 eV at Γ, but 0.03 eV on the spectrum's mesh, so a gap at Γ overstates its band gap.", "check_against_measurements": {"summary": "Against measurements on chalcogenide films and glasses, this method's mean error, and its root-mean-square error in a change, were: density 3% low and 4% (32 cases, and 1 with no value); Young's modulus 14% low and 20% (32 cases); index 7% high and 11% (18 cases); dielectric constant κ 4% high and 24% (8 cases, and 2 with no value); Tauc gap 22% low and 29% (27 cases). Over amorphous materials of all sorts, they were 1% high and 2% for 50 bond lengths, and 1% high and 13% for 53 coordination numbers. Between like materials the Tauc gap did no better than predicting no change. There were too few cases to judge dielectric constant κ. No formation energy or thermal conductivity was compared. The check didn't have the cap on the spectrum, or our DFT code's relaxation, spectra and levels, so the errors with those are untested.", "properties": {"density": {"bar": "met", "least_change_taken_as_resolved": "10%"}, "Young's modulus": {"bar": "missed, with an error in a change of 20%, against a bar of 13% and 44% for predicting no change", "least_change_taken_as_resolved": "22%"}, "refractive index": {"bar": "missed, with an error in a change of 11%, against a bar of 3.5% and 22% for predicting no change", "least_change_taken_as_resolved": "13%"}, "mean bond length": {"bar": "missed, with an error in a change of 2.7% among films, against a bar of 2% and 22% for predicting no change", "least_change_taken_as_resolved": "4%"}, "mean coordination number": {"bar": "missed, with an error in a change of 13% (15% among films), against a bar of 10% and 69% for predicting no change", "least_change_taken_as_resolved": "17%"}}, "failed": {"Tauc gap, between like materials": "an error in a change of 29%, against a bar of 9% and 24% for predicting no change"}}, "atoms_in_the_cell": {"Ge": 8, "S": 66, "Sb": 26}, "density_g_per_cm3": 3.562, "youngs_modulus_gpa": null, "mean_coordination": 2.52, "mean_bond_length_angstrom": 2.401, "formation_energy_ev_per_atom": -0.169, "refractive_index": 2.478, "tauc_gap_ev": 2.099, "bulk_modulus_gpa": null, "shear_modulus_gpa": null, "hse06_gap_between_levels_at_gamma_ev": 0.374, "failures": ["It gave no response to a field. As VASP had left it, its gap in r²SCAN is under 0.25 eV, which is too narrow for a finite field."], "structure_from_the_learned_potential": {"cubic_cell_side_angstrom": 14.014, "positions_angstrom": {"Ge": [[5.064, 5.39, 2.412], [6.176, 1.175, 11.653], [4.251, 5.471, 5.82], [1.953, 3.611, 1.352], [10.322, 4.833, 6.455], [0.104, 8.459, 8.98], [10.109, 13.476, 2.738], [10.089, 12.286, 9.065]], "S": [[6.381, 2.304, 9.821], [11.793, 0.515, 1.739], [2.986, 10.262, 8.62], [1.304, 12.106, 1.456], [9.127, 5.551, 4.67], [11.035, 6.48, 7.809], [3.943, 13.185, 3.286], [6.262, 0.457, 5.588], [3.805, 7.196, 2.465], [13.627, 6.546, 10.046], [8.776, 0.065, 8.71], [12.33, 4.094, 5.881], [4.477, 10.399, 1.297], [1.343, 2.522, 13.537], [3.122, 1.759, 6.035], [4.112, 4.026, 0.937], [1.165, 6.215, 12.976], [5.039, 11.041, 6.104], [9.686, 0.927, 4.346], [8.237, 7.248, 11.684], [8.049, 9.622, 0.885], [10.247, 11.453, 3.592], [0.318, 10.965, 12.076], [5.722, 4.576, 4.417], [5.153, 7.389, 10.059], [11.142, 7.075, 13.332], [12.57, 9.905, 9.103], [13.489, 8.339, 1.482], [11.737, 11.584, 0.187], [11.02, 8.054, 3.582], [5.163, 7.762, 13.197], [4.0, 0.894, 11.885], [11.413, 12.736, 10.783], [0.565, 5.079, 2.294], [7.593, 10.341, 13.079], [11.973, 1.727, 9.336], [2.249, 5.29, 4.88], [10.413, 6.103, 3.191], [6.534, 2.299, 13.615], [10.217, 1.858, 12.492], [8.958, 3.128, 1.842], [0.419, 7.618, 6.873], [3.349, 4.484, 11.108], [1.16, 1.208, 10.339], [13.074, 7.981, 3.421], [4.152, 13.457, 8.575], [8.965, 10.482, 9.747], [6.979, 6.02, 1.518], [1.183, 10.556, 4.907], [4.748, 4.48, 7.747], [8.995, 3.418, 7.509], [7.399, 13.365, 11.748], [4.478, 11.112, 11.727], [11.212, 12.152, 7.093], [12.191, 3.883, 0.112], [6.572, 8.904, 3.762], [10.692, 4.714, 10.702], [8.46, 13.335, 1.209], [4.529, 7.598, 6.449], [8.146, 7.112, 8.007], [2.119, 8.921, 9.9], [0.978, 4.003, 8.118], [0.082, 13.799, 4.713], [8.894, 9.557, 6.111], [1.857, 1.912, 2.781], [0.487, 12.671, 8.019]], "Sb": [[7.107, 5.929, 9.928], [13.295, 6.047, 0.373], [3.836, 1.747, 9.559], [10.052, 4.575, 13.047], [5.921, 12.167, 13.417], [13.336, 5.634, 7.696], [1.294, 2.978, 4.985], [13.757, 11.762, 3.314], [10.458, 1.361, 7.436], [0.086, 1.305, 8.183], [4.259, 9.157, 4.532], [3.298, 6.01, 9.123], [1.954, 12.698, 5.911], [9.148, 11.952, 5.764], [11.941, 10.506, 11.723], [13.754, 12.778, 13.662], [4.584, 1.45, 4.038], [3.415, 9.476, 13.272], [10.589, 7.166, 10.841], [11.072, 2.527, 3.0], [7.39, 9.465, 8.053], [5.957, 8.314, 1.447], [6.042, 12.391, 4.327], [8.669, 1.453, 0.131], [0.97, 4.04, 11.602], [2.324, 12.429, 9.805]]}}, "structure_relaxed_by_dft": {"cubic_cell_side_angstrom": 13.981, "positions_angstrom": {"Ge": [[4.894, 5.338, 2.393], [6.015, 1.134, 11.796], [4.106, 5.399, 5.803], [1.767, 3.532, 1.333], [10.144, 4.898, 6.428], [0.177, 8.324, 9.007], [10.435, 13.615, 2.697], [10.183, 12.402, 9.102]], "S": [[6.303, 2.36, 10.023], [11.922, 0.688, 1.425], [3.231, 9.989, 8.78], [1.643, 12.11, 1.275], [8.891, 5.638, 4.698], [10.881, 6.584, 7.723], [4.14, 13.239, 3.115], [6.383, 0.487, 5.457], [3.727, 7.235, 2.506], [13.556, 6.393, 10.031], [8.729, 0.102, 8.822], [12.118, 4.089, 5.822], [4.62, 10.352, 1.777], [1.161, 2.41, 13.506], [2.981, 1.566, 5.994], [3.866, 4.11, 0.852], [1.103, 6.106, 12.945], [5.042, 10.981, 5.991], [10.23, 1.109, 4.32], [8.142, 7.332, 11.592], [8.073, 9.471, 0.862], [10.596, 11.599, 3.596], [0.467, 10.817, 11.91], [5.644, 4.633, 4.392], [5.092, 7.228, 10.089], [11.084, 7.19, 13.331], [12.602, 9.787, 9.074], [13.448, 8.234, 1.603], [12.023, 11.618, 0.207], [10.799, 8.089, 3.455], [4.92, 7.968, 13.278], [3.834, 0.802, 11.835], [11.604, 12.832, 10.744], [0.313, 4.911, 2.304], [7.571, 10.288, 13.067], [11.827, 2.117, 9.42], [2.144, 5.161, 4.791], [10.103, 6.164, 3.146], [6.277, 2.08, 13.87], [9.801, 2.03, 12.371], [8.972, 3.212, 1.901], [0.483, 7.501, 6.904], [3.248, 4.286, 11.076], [1.083, 1.16, 10.25], [12.853, 7.853, 3.498], [4.286, 13.37, 8.461], [9.152, 10.544, 9.782], [6.79, 5.837, 1.367], [1.648, 10.207, 4.603], [4.694, 4.385, 7.694], [8.789, 3.523, 7.527], [7.21, 13.258, 11.796], [4.042, 11.4, 12.359], [11.361, 12.34, 7.178], [12.016, 3.899, 13.893], [6.727, 8.555, 3.849], [10.452, 4.796, 10.653], [8.589, 13.379, 1.386], [4.23, 7.54, 6.436], [8.046, 7.315, 7.886], [2.186, 8.737, 10.014], [0.903, 3.871, 7.966], [0.159, 13.349, 4.477], [9.005, 9.814, 6.086], [1.862, 1.813, 2.747], [0.774, 12.369, 7.734]], "Sb": [[7.145, 5.968, 9.788], [13.169, 6.034, 0.331], [3.821, 1.694, 9.533], [9.805, 4.654, 13.001], [6.003, 12.131, 13.664], [13.169, 5.596, 7.673], [1.2, 2.844, 4.927], [0.087, 11.36, 3.035], [10.32, 1.542, 7.556], [13.853, 1.498, 8.21], [4.426, 9.05, 4.482], [3.274, 5.882, 9.148], [2.158, 12.498, 5.691], [9.395, 12.191, 5.698], [12.019, 10.544, 11.629], [0.041, 12.723, 13.453], [4.59, 1.49, 4.031], [3.182, 9.633, 13.836], [10.517, 7.236, 10.83], [11.324, 2.727, 2.712], [7.529, 9.723, 8.035], [6.013, 8.212, 1.48], [6.16, 12.377, 4.227], [8.545, 1.526, 0.28], [0.846, 3.905, 11.559], [2.422, 12.264, 9.565]]}}, "structure_as_vasp_had_left_it": {"cubic_cell_side_angstrom": 13.973, "positions_angstrom": {"Ge": [[4.897, 5.324, 2.382], [5.997, 1.135, 11.801], [4.113, 5.387, 5.8], [1.758, 3.524, 1.333], [10.123, 4.901, 6.416], [0.179, 8.312, 8.983], [10.452, 13.603, 2.681], [10.188, 12.408, 9.097]], "S": [[6.282, 2.368, 10.025], [11.93, 0.686, 1.394], [3.234, 9.985, 8.801], [1.653, 12.127, 1.284], [8.88, 5.653, 4.68], [10.87, 6.581, 7.718], [4.138, 13.224, 3.136], [6.374, 0.502, 5.476], [3.738, 7.229, 2.51], [13.545, 6.385, 10.017], [8.715, 0.104, 8.826], [12.098, 4.082, 5.808], [4.64, 10.354, 1.795], [1.133, 2.404, 13.5], [2.965, 1.558, 6.005], [3.859, 4.096, 0.842], [1.099, 6.101, 12.932], [5.061, 10.975, 6.01], [10.268, 1.104, 4.312], [8.136, 7.332, 11.589], [8.067, 9.467, 0.837], [10.609, 11.584, 3.588], [0.491, 10.789, 11.898], [5.654, 4.619, 4.384], [5.09, 7.205, 10.1], [11.071, 7.195, 13.325], [12.601, 9.788, 9.047], [13.44, 8.243, 1.605], [12.041, 11.608, 0.19], [10.794, 8.086, 3.446], [4.896, 7.981, 13.277], [3.81, 0.81, 11.841], [11.634, 12.837, 10.725], [0.315, 4.918, 2.308], [7.538, 10.279, 13.052], [11.805, 2.126, 9.4], [2.15, 5.15, 4.782], [10.102, 6.165, 3.143], [6.267, 2.069, 13.881], [9.775, 2.044, 12.349], [8.978, 3.202, 1.902], [0.482, 7.481, 6.88], [3.229, 4.268, 11.064], [1.061, 1.151, 10.247], [12.844, 7.855, 3.49], [4.277, 13.362, 8.473], [9.166, 10.545, 9.788], [6.789, 5.826, 1.343], [1.652, 10.206, 4.603], [4.696, 4.363, 7.694], [8.76, 3.528, 7.518], [7.188, 13.246, 11.789], [4.001, 11.412, 12.385], [11.362, 12.359, 7.167], [12.005, 3.901, 13.875], [6.751, 8.538, 3.847], [10.442, 4.798, 10.652], [8.6, 13.36, 1.378], [4.246, 7.526, 6.447], [8.046, 7.316, 7.884], [2.189, 8.72, 10.0], [0.896, 3.855, 7.952], [0.162, 13.342, 4.482], [9.027, 9.809, 6.096], [1.853, 1.802, 2.749], [0.77, 12.363, 7.737]], "Sb": [[7.151, 5.954, 9.785], [13.159, 6.038, 0.334], [3.801, 1.707, 9.537], [9.786, 4.662, 13.002], [5.981, 12.131, 13.671], [13.153, 5.582, 7.658], [1.184, 2.838, 4.929], [0.089, 11.353, 3.036], [10.292, 1.545, 7.538], [13.831, 1.481, 8.195], [4.452, 9.042, 4.49], [3.272, 5.873, 9.134], [2.168, 12.494, 5.692], [9.395, 12.19, 5.682], [12.027, 10.537, 11.601], [0.069, 12.714, 13.428], [4.576, 1.494, 4.04], [3.16, 9.638, 13.876], [10.514, 7.241, 10.824], [11.343, 2.729, 2.69], [7.534, 9.73, 8.038], [6.014, 8.202, 1.48], [6.171, 12.379, 4.246], [8.542, 1.519, 0.276], [0.819, 3.901, 11.547], [2.408, 12.266, 9.577]]}}, "notes_on_the_results": {"why_null": "Values of youngs_modulus_gpa, bulk_modulus_gpa and shear_modulus_gpa that aren't known to be sound are left out."}, "run_times": ["melt and quench on a learned NEP in LAMMPS, and an anneal on PET-MAD-S 1.6, 6 runs (100 atoms): 1,486 to 1,521 s each on 4 vCPUs (AMD EPYC).", "r²SCAN+rVV10 relaxation in our DFT code, 6 runs (100 atoms): 33 to 125 s each on 8 vCPUs (AMD EPYC, Intel Xeon).", "r²SCAN optical spectrum and HSE06 levels in our DFT code, 6 runs (100 atoms): 70 to 110 s each on 16 vCPUs (AMD EPYC, Intel Xeon)."]}